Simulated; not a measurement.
{"formula": "Tb3FeGaS7", "space_group": "P6_3", "property": "relaxed structure and formation energy", "method": {"name": "r²SCAN", "program": "our DFT code", "known_error": "On compounds of trivalent lanthanides with 4f in the core in our tests, it missed measured volumes by 1.5% and five formation enthalpies by 0.1 eV per atom on average. Its competing phases and elements may have used any of our builds. Put on one zero, their energies agreed within 0.13 meV per atom in nine of ten, but about one magnetic run in fifty ended in another state."}, "notes": ["A learned potential took the relaxation's first steps, and DFT finished it. No distortion of lower symmetry was looked for, except any that an order of spins or orbitals brings, so the crystal may be unstable against one.", "The hull is built from a list of measured and predicted phases of these elements, in the same method. Most of those were relaxed by a learned potential and then loosely by DFT, which in a few left the potential's cell as it was.", "A label such as S1 counts that element's sites, in the structure's order.", "Our list of phases has no other structure of this formula, so none was compared.", "Tb is calculated as trivalent, with its 4f electrons held in the core, so their moment and levels are left out. Its PAW file is pslibrary's, regenerated with an added f projector that was set by agreement with VASP.", "Holding 4f in the core leaves false steps in formation energy from one lanthanide to the next. The energy above the hull mostly cancels these steps. A frozen 4f shell overstates the lanthanides' contraction. In our r²SCAN tests against measured cells, insulators' volumes were typically 2% too large with Pr or Nd and 1 to 2% too small with Dy to Tm, against 0.5% too large with Y, La or Lu.", "r²SCAN can choose the wrong magnetic order, or give one to a crystal that really has none."], "caution": "Some of these results are doubtful; see the notes after them.", "values": {"formation_energy_eV_per_atom": -1.768, "energy_above_hull_meV_per_atom": 12, "band_gap_eV": 0.71, "gap_is_direct": false, "least_direct_gap_eV": 0.9, "density_g_per_cm3": 5.55, "volume_Å3_per_atom": 20.62, "magnetic_order_without_4f_moments": "antiferromagnetic", "kind_of_order_is_decided_in_this_method": false, "net_moment_without_4f_moments_μB_per_formula_unit": 0.0, "dimensions_of_bonding": 3, "is_polar": true, "nearest_neighbours_Å": {"Ga–S": 2.24, "Fe–S": 2.48, "Tb–S": 2.76}, "neighbours": {"Tb": "7 S at 2.76 to 3.01 Å and 1 Fe at 3.34 Å [2 more S at 3.79 to 3.87 Å]", "Fe": "6 S (3 at 2.48 and 3 at 2.55 Å), 2 Fe at 3.07 Å and 3 Tb at 3.34 Å [FeS₆ octahedron, angles 85 to 93°]", "Ga": "4 S (1 at 2.24 and 3 at 2.27 Å) [GaS₄ tetrahedron, angles 103 to 115°]", "S1": "1 Ga at 2.24 Å and 3 Tb at 2.76 Å", "S2": "1 Ga at 2.27 Å and 3 Tb (1 at 2.77, 1 at 2.84 and 1 at 3.01 Å)", "S3": "2 Fe at 2.48 and 2.55 Å and 3 Tb (1 at 2.78, 1 at 2.81 and 1 at 2.87 Å)"}, "shortest_distances_of_other_pairs_Å": {"Tb–Ga": 3.57}, "lowest_mixture_of_other_formulas": [{"formula": "Tb3GaS6", "space_group": "Cmc2_1", "share_of_atoms": 0.833, "formation_energy_eV_per_atom": -2.027, "structure_is_by_analogy": true}, {"formula": "FeS", "space_group": "P4/nmm", "share_of_atoms": 0.167, "formation_energy_eV_per_atom": -0.55, "structure_is_from": "the Materials Project"}], "energy_above_that_mixture_meV_per_atom": 12}, "measured": ["Measured at 173 K: a = 9.641 Å and c = 6.102 Å (Rudyk et al., Journal of Solid State Chemistry, 2013; COD 1562479). The relaxed volume is 0.8% larger. In the measured cell, the relaxed fractional coordinates put every atom within 0.05 Å of its measured place.", "Measured: volume 20.47 Å³/atom (173 K, diffraction)."], "structure": {"cell": {"a": 9.642, "c": 6.147}, "sites": [["Tb", "6c", 0.1547, 0.3772, 0], ["Fe", "2a", 0, 0, 0.3263], ["Ga", "2b", "1/3", "2/3", 0.4248], ["S", "2b", "1/3", "2/3", 0.7899], ["S", "6c", 0.0891, 0.5685, 0.2682], ["S", "6c", 0.1022, 0.2375, 0.5858]], "relaxed_in": "r²SCAN", "before_relaxation": {"source": "a measured one from the Crystallography Open Database", "space_group": "P6_3", "cell": {"a": 9.641, "c": 6.102}, "sites": [["Tb", "6c", 0.1535, 0.377, 0], ["Fe", "2a", 0, 0, 0.3186], ["Ga", "2b", "1/3", "2/3", 0.4252], ["S", "2b", "1/3", "2/3", 0.7922], ["S", "6c", 0.0883, 0.5683, 0.2685], ["S", "6c", 0.1021, 0.2404, 0.5773]]}}, "notes_on_the_results": {"notes": ["Through its 7 S, Tb shares a face with 1 Fe, edges with 4 Tb, 1 Fe and 1 Ga, and corners with 6 Tb, 1 Fe and 2 Ga. Through its 6 S, Fe shares faces with 3 Tb and 2 Fe, edges with 3 Tb, and corners with 3 Tb. Through its 4 S, Ga shares edges with 3 Tb, and corners with 6 Tb.", "The formation energy is relative to hcp Tb (taken without spin, though weak 5d moments would lower that metal by about 20 meV per atom in r²SCAN with 4f frozen), ferromagnetic bcc Fe, α-Ga and orthorhombic S₈.", "The relaxed crystal is itself among the listed phases, one from the Materials Project, and the Materials Project or the COD lists a sample in its space group.", "The magnetic order is undecided, since the states that were compared may fill their orbitals differently.", "A distortion to a lower symmetry strains the crystal by up to 0.5% and shifts atoms by up to 0.04 Å, which is averaged out in the structure that is given. Before that averaging, Fe has 6 S at 2.46 to 2.56 Å.", "The band gap is indirect, from M to L. The least direct gap lies at M.", "Without a U, the gap in r²SCAN of a compound with moments on an open d shell can be several times too narrow."]}, "run_times": {"relaxation_and_ground_state": ["The learned potential PET-OMat, first guess at the structure, which DFT may not use (24 atoms): 8 s on 4 vCPUs (Intel Xeon).", "Our DFT code, r²SCAN single point (24 atoms, 36 k-points, spin-polarised): 2.1 min on 4 vCPUs (AMD EPYC).", "Our DFT code, r²SCAN single point, 6 runs (spin-polarised): from 28 s (24 atoms, 45 k-points, light settings) to 1.9 min (48 atoms, 4×4×4 k-mesh, light settings) on 16 vCPUs (AMD EPYC), summing to 6.0 min.", "Our DFT code, r²SCAN relaxation (24 atoms, 96 k-points, spin-polarised, 9 steps): 5.5 min on 16 vCPUs (AMD EPYC).", "Our DFT code, r²SCAN single point, 16 runs: from 9 s (24 atoms, 112 k-points, light settings) to 5.1 min (48 atoms, 64 k-points, spin-polarised, light settings) on 16 vCPUs (AMD EPYC), summing to 24 min.", "Our DFT code, r²SCAN relaxation, 4 runs (spin-polarised): from 78 s (48 atoms, 24 k-points, 5 steps) to 2.8 min (48 atoms, 24 k-points, 7 steps) on 16 vCPUs (AMD EPYC), summing to 7.3 min.", "Our DFT code, r²SCAN single point with band energies, 2 runs (24 atoms, 80 k-points, spin-polarised): 84 s (bands at 14 k-points) and 2.6 min (bands at 152 k-points) on 16 vCPUs (AMD EPYC).", "Together these used 13 vCPU-hours."]}}